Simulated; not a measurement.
{"formula": "ZnSn2F6", "space_group": "P2_1/c", "property": "refractive index and optical absorption", "method": {"name": "r²SCAN by independent particles, moved to HSE06's gap, without excitons, local fields, phonons or spin–orbit coupling", "program": "dft", "known_error": "In our tests on 54 crystals with direct gaps over 1.2 eV, it missed the refractive index measured below the gap by 3% on average, while Abbe numbers were about a quarter too high, and absorption near the edge was often only half the measured."}, "notes": ["The onsets rest on HSE06's gap, which is too narrow in such halides, and leave out excitons, which lower a real edge and so take back part of that error. In our tests on five, that gap lay from 1.5 eV under the measured edge of absorption to 0.3 above it.", "Coordinates of k are in the reciprocal axes of the conventional cell.", "The remaining notes are on the crystal's structure and ground state.", "The gap of a halide in r²SCAN is typically 25 to 35% too narrow, by our tests."], "values": {"refractive_index_at_long_wavelengths": 1.64, "electronic_permittivity": 2.68, "refractive_index_at_589_nm": 1.67, "refractive_index_at_589_nm_by_polarisation": {"along b": 1.66, "at 5° from c": 1.67, "nearly perpendicular to the bc plane": 1.68}, "birefringence_at_long_wavelengths": 0.02, "birefringence_at_589_nm": 0.024, "abbe_number": 28, "onset_of_direct_absorption_at_1_per_μm_eV": 5.28, "onset_above_band_gap_eV": 0.16, "onset_of_direct_absorption_at_10_per_μm_eV": 5.41, "direct_absorption_at_589_nm_per_μm": 0, "efficiency_of_an_ideal_solar_cell_0.5_μm_thick_by_direct_absorption_percent": 0.0}, "structure": {"cell": {"a": 5.561, "b": 7.785, "c": 9.165, "beta": 124.12}, "sites": [["Zn", "2a", 0, 0, 0], ["Sn", "4e", 0.2749, 0.1281, 0.7435], ["F", "4e", 0.1853, 0.11, 0.2384], ["F", "4e", 0.2889, 0.6965, 0.6062], ["F", "4e", 0.2969, 0.1322, 0.9807]], "relaxed_in": "r²SCAN", "starting_structure": "a calculated one from the Alexandria database"}, "ground_state": {"method": "r²SCAN", "program": "dft", "energy_above_hull_meV_per_atom": 19, "magnetic_order": "none"}, "notes_on_the_results": {"notes": ["Every transition is moved up by 0.73 eV, which makes the least direct gap 5.26 eV, as in HSE06. The band gap in HSE06 is 5.12 eV, and without phonons nothing is absorbed between the two.", "The transition across r²SCAN's least direct gap, at the zone-boundary point k = (0.5, 0.5, −0.5), is forbidden or nearly so: its Kane energy 2|p|²/m is under 0.01 eV. The first transition at that point whose mean Kane energy is 1 eV or more lies 0.62 eV higher.", "The polarisations' onsets lie close together: their spread, from where one reaches 1 per μm to where all do, is 0.03 eV.", "Up to 12 eV, the mean ε₂, smoothed, has peaks of 4.0 at 6.1 eV, 2.6 at 7.9 eV and 1.8 at 10.2 eV."]}, "run_times": {"this_property": ["HSE06 single point with band energies (18 atoms, 16 k-points, bands at 6 k-points): 36 s on 16 vCPUs (AMD EPYC).", "r²SCAN single point with independent-particle optics, 2 runs (18 atoms, 48 k-points): 26 s (1 k-point for the optics, 39 empty bands) and 9.8 min (65 empty bands) on 4 vCPUs (AMD EPYC).", "Together these used 51 vCPU-minutes."]}}